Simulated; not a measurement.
{"formula": "NaVO3", "space_group": "C2/c", "property": "relaxed structure and ground state", "method": {"name": "B3LYP", "program": "dft", "in_general": "The crystal is relaxed with density functional theory in a plane-wave PAW code, using B3LYP, a hybrid functional that was fitted to molecules, with a fifth of exact exchange, with spin. DFT starts from a learned potential's guess (PET-MAD or PET-OMat) where that lies near the starting structure, and from the starting structure too where the guess goes far. A few collinear magnetic orders are tried wherever a moment survives, and the relaxation keeps the starting symmetry unless such an order lowers it. All this is at 0 K, for perfectly ordered crystals, without zero-point energy, spin–orbit coupling, a Hubbard U or long-range dispersion forces. Here r²SCAN relaxes each crystal first and searches its magnetic orders. B3LYP then relaxes it again on a coarser k-mesh, and its energy is corrected to the usual mesh by the change that r²SCAN shows between the two. In HSE06, where we tested it, that leaves an error of about 2 meV per atom in an insulator, and up to 20 in a metal. Where both functionals give a crystal no moments and a gap of over 0.15 eV, and r²SCAN shows that the coarser mesh displaces its structure, that is corrected in the same way.", "caveats": ["It was published in Cc, but has C2/c within 0.1 Å."]}, "values": {"volume_Å3_per_atom": 14.66, "density_g_per_cm3": 2.76, "band_gap_eV": 5.18, "least_direct_gap_eV": 5.23, "magnetic_order": "none"}, "structure": {"cell": {"a": 10.79, "b": 9.771, "c": 5.937, "beta": 110.45}, "sites": [["Na", "4e", 0, 0.0932, 0.25], ["Na", "4e", 0, 0.7261, 0.25], ["V", "8f", 0.2071, 0.413, 0.2234], ["O", "8f", 0.1303, 0.0984, 0.6711], ["O", "8f", 0.1399, 0.2615, 0.1775], ["O", "8f", 0.1516, 0.4937, 0.9329]], "relaxed_in": "B3LYP", "starting_structure": "a measured one from the Crystallography Open Database", "before_relaxation": {"space_group": "Cc", "cell": {"a": 10.494, "b": 9.434, "c": 5.863, "beta": 108.8}, "sites": [["Na", "4a", 0, 0.088, 0], ["Na", "4a", 0, 0.295, 0.5], ["V", "4a", 0.2076, 0.4102, 0.9887], ["V", "4a", 0.2925, 0.0897, 0.5109], ["O", "4a", 0.127, 0.099, 0.414], ["O", "4a", 0.143, 0.252, 0.933], ["O", "4a", 0.147, 0.494, 0.213], ["O", "4a", 0.352, 0.008, 0.292], ["O", "4a", 0.356, 0.247, 0.574], ["O", "4a", 0.373, 0.399, 0.085]]}}, "measured": ["Measured at an unlisted temperature, in space group Cc: a = 10.494 Å, b = 9.434 Å, c = 5.863 Å and β = 108.80° (Ferroelectrics 9, 49, 1975; COD 1536810). The relaxed volume is 6.7% larger. The relaxed crystal is more symmetric than the measured one: its cell's shape differs by strains of up to 2.4%, and its atoms are displaced by up to 0.22 Å."], "notes_on_the_results": {"notes": ["Relaxed NaVO₃: space group C2/c, 20 atoms in the primitive cell, 14.66 Å³ per atom, 2.76 g/cm³", "The crystal began in space group Cc with 20 atoms in the primitive cell, and ended within 0.03 Å of this higher symmetry.", "Neighbours: Na1 has 6 O (2 at 2.37, 2 at 2.40 and 2 at 2.48 Å) [NaO₆ octahedron, angles 82 to 93°]. Na2 has 6 O (2 at 2.37, 2 at 2.46 and 2 at 2.69 Å). V has 4 O (1 at 1.63, 1 at 1.65 and 2 at 1.80 Å) [VO₄ tetrahedron, uneven bonds, angles 105 to 111°]. O1 has 1 V at 1.65 Å and 3 Na (1 at 2.37, 1 at 2.40 and 1 at 2.48 Å). O2 has 1 V at 1.63 Å and 2 Na at 2.37 and 2.46 Å. O3 has 2 V at 1.80 Å (143° apart) and 1 Na at 2.69 Å. The shortest Na–V distance is 3.22 Å, V–V 3.42 Å and Na–Na 3.45 Å.", "DFT ends in this structure both from the starting structure and from a learned potential's guess. Those two relaxations were in r²SCAN, from whose result B3LYP went on.", "Formation energy: −2.582 eV per atom, from bcc Na (space group Im-3m), bcc V (space group Im-3m) and O₂ molecules.", "Magnetism: no moments.", "r²SCAN had relaxed the crystal to 13.84 Å³ per atom.", "The first relaxation, in r²SCAN, raised the starting structure's symmetry, so B3LYP began with the higher symmetry.", "Band gap (B3LYP): 5.18 eV, indirect, from a point near k = (0.15, 0, −0.28) to the zone-boundary point k = (1, 0, 0). The least direct gap is 5.23 eV, at a point near k = (0.14, 0.08, −0.19). On this structure r²SCAN's gap is 3.67 eV, and its least direct gap is 3.71 eV. Here k is in the reciprocal axes of the conventional cell."]}, "run_times": {"this_calculation": ["r²SCAN single point, 3 runs (20 atoms): from 4 s (12 k-points) to 23 s (36 k-points, spin-polarised) on 4 vCPUs, summing to 47 s.", "r²SCAN single point (20 atoms, 144 k-points): 18 s on 16 vCPUs (Intel Xeon).", "r²SCAN relaxation (20 atoms, 36 k-points, 9 steps): 34 s on 4 vCPUs (Intel Xeon 6975P-C).", "r²SCAN relaxation, 2 runs (20 atoms): 5 s (30 k-points, 5 steps) and 6 s (144 k-points, 2 steps) on 16 vCPUs (AMD EPYC).", "B3LYP relaxation (20 atoms, 12 k-points, 7 steps): 31 s on 16 vCPUs (AMD EPYC).", "r²SCAN single point with band energies, 2 runs (20 atoms, 36 k-points): 5 s (bands at 49 k-points) and 6 s (bands at 89 k-points) on 16 vCPUs (AMD EPYC).", "r²SCAN single point with band energies (20 atoms, 36 k-points, bands at 15 k-points): 5 s on 4 vCPUs (AMD EPYC).", "B3LYP single point with band energies (20 atoms, 18 k-points, bands at 3 k-points): 33 s on 16 vCPUs (Intel Xeon).", "Together these used 33 vCPU-minutes."]}}